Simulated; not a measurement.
{"formula": "Ti8O15", "space_group": "P-1", "property": "surface energy and band edges", "of": {"face": "(0 0 1)", "termination": "O, with O at 0.40 Å and 2 Ti at 0.54 Å beneath it as cut"}, "method": {"name": "r²SCAN+U (U = 1.4 eV on Ti) on a slab, with HSE06 for the band edges that are marked so", "program": "dft"}, "notes": ["Those differ slightly, which adds to the error of any difference between the runs, and can by itself fail a check.", "The cut breaks 15.9 Ti–O (1.93 to 2.02 Å) bonds per nm², for the two new faces together.", "With a U, the d or f electrons at a face may have several states, and no other was sought.", "The slab is bare and stoichiometric. A learned potential (PET-OMat) chose its cut and starting positions, from which r²SCAN+U relaxed it, with its middle held.", "The remaining notes are on the crystal's structure and ground state.", "r²SCAN+U can choose the wrong magnetic order, or give one to a crystal that really has none.", "A U can give moments to a compound with one d electron that really has none, as it does the metal SrVO₃, and VO₂, whose ions really pair."], "caution": "Some of these results are doubtful; see the notes after them.", "structure": {"cell": {"a": 5.562, "b": 7.135, "c": 13.422, "alpha": 100.69, "beta": 96.26, "gamma": 108.39}, "sites": [["Ti", "2i", 0.0088, 0.3121, 0.3084], ["Ti", "2i", 0.0313, 0.8199, 0.3134], ["Ti", "2i", 0.2697, 0.2775, 0.9519], ["Ti", "2i", 0.274, 0.7748, 0.9489], ["Ti", "2i", 0.327, 0.3924, 0.5628], ["Ti", "2i", 0.3278, 0.894, 0.5682], ["Ti", "2i", 0.3577, 0.5361, 0.1819], ["Ti", "2i", 0.3593, 0.0328, 0.1759], ["O", "2i", 0.0021, 0.6453, 0.8376], ["O", "2i", 0.0482, 0.2802, 0.4455], ["O", "2i", 0.068, 0.858, 0.0514], ["O", "2i", 0.085, 0.4452, 0.653], ["O", "2i", 0.1064, 0.0654, 0.2573], ["O", "2i", 0.2319, 0.1416, 0.611], ["O", "2i", 0.2663, 0.7671, 0.218], ["O", "2i", 0.2829, 0.326, 0.8216], ["O", "2i", 0.3001, 0.9299, 0.4219], ["O", "2i", 0.3073, 0.5495, 0.0258], ["O", "2i", 0.3506, 0.8553, 0.7173], ["O", "2i", 0.3788, 0.4815, 0.3124], ["O", "2i", 0.409, 0.2627, 0.1074], ["O", "2i", 0.4217, 0.0587, 0.9218], ["O", "2i", 0.4292, 0.6519, 0.524]], "relaxed_in": "r²SCAN+U (U = 1.4 eV on Ti)", "starting_structure": "a measured one from the Crystallography Open Database", "slab": {"atoms": 92, "thickness_A": 26.0, "surface_cell": {"a": 5.56, "b": 7.13, "gamma": 108.4}}}, "values": {"surface_energy_J_per_m2": null, "ionisation_energy_eV": null, "electron_affinity_eV": null}, "ground_state": {"method": "r²SCAN+U", "program": "dft", "energy_above_hull_meV_per_atom": 5, "magnetic_order": "antiferromagnetic", "kind_of_order_is_decided_in_this_method": false}, "notes_on_the_results": {"notes": ["The slab, or the cell that it's set against, may not have kept the crystal's state of spins and orbitals. So its figures are unreliable, and none is given as a value.", "The remaining notes are on the crystal's structure and ground state.", "Against the structure on which the magnetic orders were first compared, the lowest one's relaxation shifts atoms by up to 0.10 Å."], "on_the_method": {"known_error": "None applies, since it gives no value."}}, "run_times": {"this_property": ["The learned potential PET-OMat, first guess at the structure, which DFT may not use (46 atoms): 13 s on 4 vCPUs (AMD EPYC).", "The learned potential PET-OMat, screening and relaxations of candidate slabs, 5 runs: from 8 s (at most 96 atoms) to 8.9 min (at most 200 atoms, 7 faces) on 16 vCPUs (Intel Xeon), summing to 26 min.", "r²SCAN+U relaxation in a fixed cell, 6 runs (spin-polarised, cell with vacuum): from 2.7 min (46 atoms, 16 k-points, 8 steps) to 25 min (184 atoms, 4 k-points, 10 steps) on 16 vCPUs (AMD EPYC), summing to 72 min.", "r²SCAN+U relaxation in a fixed cell, 3 runs (276 atoms, 4 k-points, spin-polarised, cell with vacuum): from 14 min (8 steps) to 55 min (31 steps) on 32 vCPUs (AMD EPYC), summing to 84 min.", "r²SCAN+U single point, 6 runs (spin-polarised, cell with vacuum): from 6.8 min (184 atoms, 8 k-points) to 41 min (276 atoms, 8 k-points) on 32 vCPUs, summing to 2.1 h.", "r²SCAN+U single point, 9 runs (spin-polarised): from 29 s (46 atoms, 9 k-points, cell with vacuum) to 5.4 min (92 atoms, 24 k-points, cell with vacuum) on 16 vCPUs (AMD EPYC), summing to 21 min.", "r²SCAN+U single point with band energies, 3 runs (276 atoms, spin-polarised, cell with vacuum): from 46 min to 80 min (both of those: 8 k-points, bands at 11 k-points) on 32 vCPUs (Intel Xeon), summing to 3.1 h.", "r²SCAN+U single point with band energies, 4 runs (spin-polarised): from 29 s (46 atoms, 18 k-points, bands at 1 k-point) to 11 min (92 atoms, 24 k-points, bands at 29 k-points, cell with vacuum) on 16 vCPUs (AMD EPYC), summing to 21 min.", "r²SCAN+U relaxation in a fixed cell, with its SCF unconverged (184 atoms, 4 k-points, spin-polarised, cell with vacuum): 36 min on 32 vCPUs (Intel Xeon).", "r²SCAN+U relaxation in a fixed cell, out of memory (184 atoms, 4 k-points, spin-polarised, cell with vacuum): 25 s on 32 vCPUs (AMD EPYC).", "r²SCAN+U relaxation in a fixed cell (184 atoms, 4 k-points, spin-polarised, cell with vacuum, 16 steps): 5.6 h on 32 vCPUs (Intel Xeon).", "HSE06 single point with band energies (46 atoms, 18 k-points, bands at 5 k-points, spin-polarised): 2.8 min on 32 vCPUs (AMD EPYC).", "HSE06 single point, 2 runs (46 atoms, 9 k-points, spin-polarised, cell with vacuum): 32 to 49 min each on 16 vCPUs (AMD EPYC).", "Together these used 469 vCPU-hours.", "These runs were for 5 cuts of its faces together."]}}